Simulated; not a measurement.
{"material": "amorphous Si₀.₈Al₀.₂O₁.₉ on Si", "family": "amorphous insulators on silicon, germanium and other cubic channels", "design": {"channel": "Si", "host": "Si", "guest": "Al", "share": 0.2, "nitrogen": 0}, "what": "one periodic stack of amorphous Si₀.₈Al₀.₂O₁.₉ and Si(001), with two interfaces", "formula": "Al8O92Si120", "method": "A stack is periodic, with two abrupt interfaces on Si(001), and has no native oxide, interlayer, hydrogen or fixed charge. The insulator has just enough extra anions to take the electrons of the faces' cut bonds. The insulator was melted and quenched between the faces by the learned potential PET-MAD, with every mass set to 25 u, under restraints that keep the channel whole, its back bonds free of anions, the anions apart and the film unpolarised. Then r²SCAN relaxed it for up to about eight steps at one k-point, with the channel's inner planes held, and lined up the two sides by the potentials at their atoms. The insulator's edges are medians over 6 cells of the glass alone, which PET-MAD quenched and r²SCAN relaxed. They are from PBE0 with 1/ε∞ of exact exchange, in one snapshot of PET-MAD's zero-point and 300 K vibrations. The channel's edges are HSE06's at r²SCAN's lattice, with the valence edge raised as spin–orbit coupling raises r²SCAN's. The code is our DFT code, but for the channel's lattice and spin–orbit shift and the glass's ε∞, which are VASP's.", "check_against_measurements": {"summary": "This method failed its check, against internal photoemission from one group on 12 channels and photoemission from seven groups on silicon. Between channels, a change in the insulator's conduction edge over the channel's valence edge was 0.68 eV off (root mean square), where 0.5 was allowed and predicting no change gives 0.70. A change of insulator was 0.69 eV off for electrons, against 0.64, and 0.87 for holes, against 0.92. Without silica, both were about twice as far off as predicting no change. Against internal photoemission, the conduction edges of insulators other than silica lay 0.5 eV too low on silicon, on average, and 0.5 eV too high on germanium. Barriers for holes were 0.7 eV too high on average, and Al₂O₃'s and HfO₂'s on silicon 0.9 to 2.3 eV too high. Nine of the alloy channels weren't compared, SiGe among them. The channel's gap, which the barrier for electrons subtracts, is unchecked, as are the density, the permittivity and the bonds.", "properties": {}}, "caveats": ["The potential feels no long-range field, and it sets where the ions near the interface end up, and so the interface's dipole. Melting eight pairs again in r²SCAN moved their mean barriers by up to 0.7 eV, and the standard errors leave that out.", "A stack has a gap if r²SCAN gives it over 0.3 eV at its one k-point. The others are averaged in, and the mean is unsound if they are the majority.", "By our own rule, a cell is partly crystallised if its cations' strongest Bragg peak is over half a perfect crystal's. Glassy ones have 0.15 to 0.4 of it, and some lie between.", "The hybrid's gaps of these glasses can miss those of real films by about 2 eV either way. Silica's is 9.9 eV against a measured 8.9 (Afanas'ev and Stesmans, 2000)."], "against_photoemission": "This very pair wasn't compared. In the check's SiO₂ on Si, the insulator's conduction edge over the channel's valence edge is 0.11 eV below the median of 3 series of measurements (whose values span 0.2 eV), and the barrier for holes is 1.13 eV above the median of 5 series of measurements (whose values span 0.5 eV). This design may miss by another amount.", "this_stack": {"electron_barrier_ev": 3.6, "hole_barrier_ev": 4.259, "r2scan_gap_at_one_k_point_ev": 0.686}, "mean_of_all_stacks": {"electron_barrier_ev": 2.781, "hole_barrier_ev": 5.078, "percent_with_a_gap": 80.0}, "partly_crystallised": false, "strongest_bragg_peak_of_the_cations": 0.298, "mean_atom_of_the_channel_faces": {"bonds_to_insulator_anions": 1.938, "bonds_to_insulator_cations": 0.0, "bonds_along_the_face": 0.0, "share_with_under_four_bonds": 0.062}, "largest_force_left_ev_angstrom": 0.108, "quench_ps": 13.8, "structure_from_learned_potential": {"lattice_angstrom": [[10.88, 0.0, 0.0], [0.0, 10.88, 0.0], [0.0, 0.0, 30.961]], "sites_fractional": [["Si", 0.9887, 0.9764, 0.4394], ["Si", 0.2811, 0.277, 0.427], ["Si", 0.99, 0.4545, 0.4491], ["Si", 0.285, 0.7915, 0.4345], ["Si", 0.4959, 0.9797, 0.4251], ["Si", 0.7665, 0.2584, 0.4444], ["Si", 0.4631, 0.4985, 0.4424], ["Si", 0.7742, 0.7695, 0.4463], ["Si", 0.119, 0.374, 0.3944], ["Si", 0.3791, 0.1239, 0.3893], ["Si", 0.1295, 0.8804, 0.3932], ["Si", 0.3713, 0.6305, 0.3932], ["Si", 0.622, 0.3814, 0.4039], ["Si", 0.8742, 0.1216, 0.3983], ["Si", 0.6363, 0.856, 0.3921], ["Si", 0.8839, 0.6168, 0.4054], ["Si", 0.9962, 0.2449, 0.3519], ["Si", 0.2473, 0.0027, 0.3486], ["Si", 0.0002, 0.7442, 0.3545], ["Si", 0.2469, 0.5017, 0.351], ["Si", 0.5085, 0.2598, 0.3522], ["Si", 0.7511, 0.999, 0.3518], ["Si", 0.501, 0.7452, 0.3493], ["Si", 0.7522, 0.5015, 0.3567], ["Si", 0.125, 0.125, 0.3075], ["Si", 0.375, 0.375, 0.3075], ["Si", 0.125, 0.625, 0.3075], ["Si", 0.375, 0.875, 0.3075], ["Si", 0.625, 0.125, 0.3075], ["Si", 0.875, 0.375, 0.3075], ["Si", 0.625, 0.625, 0.3075], ["Si", 0.875, 0.875, 0.3075], ["Si", 0.0, 0.0, 0.2635], ["Si", 0.25, 0.25, 0.2635], ["Si", 0.0, 0.5, 0.2635], ["Si", 0.25, 0.75, 0.2635], ["Si", 0.5, 0.0, 0.2635], ["Si", 0.75, 0.25, 0.2635], ["Si", 0.5, 0.5, 0.2635], ["Si", 0.75, 0.75, 0.2635], ["Si", 0.125, 0.375, 0.2196], ["Si", 0.375, 0.125, 0.2196], ["Si", 0.125, 0.875, 0.2196], ["Si", 0.375, 0.625, 0.2196], ["Si", 0.625, 0.375, 0.2196], ["Si", 0.875, 0.125, 0.2196], ["Si", 0.625, 0.875, 0.2196], ["Si", 0.875, 0.625, 0.2196], ["Si", 0.0, 0.25, 0.1757], ["Si", 0.25, 0.0, 0.1757], ["Si", 0.0, 0.75, 0.1757], ["Si", 0.25, 0.5, 0.1757], ["Si", 0.5, 0.25, 0.1757], ["Si", 0.75, 0.0, 0.1757], ["Si", 0.5, 0.75, 0.1757], ["Si", 0.75, 0.5, 0.1757], ["Si", 0.125, 0.125, 0.1318], ["Si", 0.375, 0.375, 0.1318], ["Si", 0.125, 0.625, 0.1318], ["Si", 0.375, 0.875, 0.1318], ["Si", 0.625, 0.125, 0.1318], ["Si", 0.875, 0.375, 0.1318], ["Si", 0.625, 0.625, 0.1318], ["Si", 0.875, 0.875, 0.1318], ["Si", 0.9978, 0.9991, 0.0893], ["Si", 0.2481, 0.2538, 0.0867], ["Si", 0.9969, 0.4985, 0.0866], ["Si", 0.2584, 0.7462, 0.0878], ["Si", 0.4968, 0.9975, 0.0887], ["Si", 0.7513, 0.2524, 0.0881], ["Si", 0.4935, 0.5032, 0.0869], ["Si", 0.7483, 0.7544, 0.0875], ["Si", 0.1205, 0.3748, 0.0404], ["Si", 0.3703, 0.1185, 0.0454], ["Si", 0.1343, 0.8789, 0.0493], ["Si", 0.3729, 0.6236, 0.0376], ["Si", 0.6248, 0.3809, 0.0458], ["Si", 0.8707, 0.1196, 0.0448], ["Si", 0.6188, 0.876, 0.0431], ["Si", 0.8708, 0.628, 0.0438], ["Si", 0.0165, 0.2163, 0.0016], ["Si", 0.2266, 0.0148, 0.9994], ["Si", 0.0239, 0.7426, 0.0089], ["Si", 0.2147, 0.5261, 0.9947], ["Si", 0.5155, 0.2315, 0.0081], ["Si", 0.7188, 0.0256, 0.0007], ["Si", 0.5201, 0.7356, 0.9956], ["Si", 0.7225, 0.5263, 0.0007], ["Al", 0.0179, 0.012, 0.8586], ["O", 0.039, 0.0024, 0.4873], ["Si", 0.8875, 0.3788, 0.9343], ["O", 0.4727, 0.8076, 0.9523], ["Si", 0.6502, 0.8173, 0.8092], ["O", 0.8316, 0.3387, 0.8879], ["O", 0.2824, 0.7569, 0.8025], ["O", 0.3679, 0.3794, 0.449], ["O", 0.7377, 0.3815, 0.8103], ["O", 0.8097, 0.1463, 0.5766], ["O", 0.1266, 0.2758, 0.5585], ["Si", 0.2318, 0.6584, 0.7664], ["O", 0.4882, 0.649, 0.5684], ["Si", 0.414, 0.5653, 0.5349], ["O", 0.0192, 0.0765, 0.7348], ["O", 0.1032, 0.1689, 0.6483], ["O", 0.3114, 0.5318, 0.7657], ["O", 0.1006, 0.6139, 0.7862], ["Si", 0.5417, 0.744, 0.6047], ["O", 0.1525, 0.0872, 0.8665], ["O", 0.9756, 0.8439, 0.9742], ["Si", 0.8291, 0.7872, 0.738], ["O", 0.9171, 0.4919, 0.658], ["O", 0.1163, 0.229, 0.802], ["Si", 0.1387, 0.4554, 0.906], ["O", 0.8189, 0.473, 0.7367], ["Al", 0.0275, 0.0379, 0.6742], ["O", 0.237, 0.4754, 0.9451], ["O", 0.7387, 0.8035, 0.8505], ["O", 0.5441, 0.231, 0.6721], ["O", 0.9554, 0.4675, 0.8299], ["O", 0.1523, 0.5577, 0.8683], ["O", 0.6798, 0.7716, 0.5898], ["O", 0.7621, 0.5638, 0.8677], ["O", 0.5226, 0.5484, 0.7301], ["O", 0.5109, 0.0862, 0.7389], ["O", 0.0446, 0.5059, 0.5767], ["O", 0.6831, 0.5144, 0.669], ["O", 0.8972, 0.3444, 0.5407], ["Al", 0.1609, 0.1479, 0.5908], ["O", 0.0883, 0.8984, 0.6855], ["O", 0.2757, 0.83, 0.6425], ["O", 0.3992, 0.9717, 0.8059], ["O", 0.0021, 0.4717, 0.9274], ["Si", 0.8938, 0.0343, 0.5923], ["O", 0.9637, 0.8125, 0.763], ["O", 0.2795, 0.0445, 0.5985], ["O", 0.4729, 0.0354, 0.9152], ["O", 0.4711, 0.8761, 0.6027], ["Si", 0.038, 0.2198, 0.7585], ["O", 0.6794, 0.2678, 0.7388], ["O", 0.04, 0.0402, 0.575], ["O", 0.3309, 0.2482, 0.8403], ["Si", 0.3248, 0.9045, 0.6006], ["O", 0.4222, 0.4226, 0.5387], ["O", 0.8265, 0.741, 0.9225], ["O", 0.7346, 0.7534, 0.4955], ["O", 0.8185, 0.9404, 0.731], ["Si", 0.1676, 0.2918, 0.6738], ["O", 0.6561, 0.3309, 0.564], ["O", 0.3088, 0.2528, 0.6769], ["O", 0.7686, 0.9609, 0.9567], ["O", 0.1047, 0.2935, 0.7211], ["Si", 0.5191, 0.0483, 0.7892], ["Si", 0.5416, 0.5504, 0.6768], ["Al", 0.0193, 0.9188, 0.5348], ["Al", 0.0533, 0.5296, 0.632], ["O", 0.5865, 0.0683, 0.4533], ["O", 0.2784, 0.9486, 0.9556], ["O", 0.7821, 0.4496, 0.9609], ["Si", 0.0446, 0.5872, 0.8328], ["O", 0.8957, 0.0227, 0.6431], ["O", 0.867, 0.9157, 0.5594], ["Si", 0.3958, 0.9121, 0.9248], ["O", 0.5347, 0.2908, 0.8838], ["O", 0.0626, 0.4464, 0.4945], ["O", 0.3933, 0.8907, 0.4482], ["O", 0.4134, 0.2596, 0.602], ["O", 0.119, 0.6418, 0.9881], ["O", 0.5227, 0.6817, 0.6526], ["O", 0.9422, 0.9476, 0.8994], ["O", 0.1218, 0.1174, 0.9859], ["Si", 0.7825, 0.3492, 0.7615], ["Si", 0.4279, 0.3017, 0.6502], ["O", 0.0951, 0.6751, 0.648], ["O", 0.4977, 0.1754, 0.5215], ["Si", 0.8217, 0.6991, 0.8724], ["Al", 0.4981, 0.2979, 0.5577], ["Si", 0.9415, 0.9621, 0.7613], ["O", 0.2202, 0.7467, 0.4775], ["O", 0.1548, 0.4151, 0.6487], ["Si", 0.4742, 0.2922, 0.8366], ["O", 0.5412, 0.1782, 0.8126], ["O", 0.4498, 0.4498, 0.6558], ["Si", 0.2065, 0.7371, 0.53], ["O", 0.5155, 0.763, 0.8206], ["O", 0.1441, 0.3202, 0.8845], ["Si", 0.8165, 0.5419, 0.6894], ["O", 0.8337, 0.6904, 0.6997], ["O", 0.6218, 0.628, 0.9832], ["O", 0.2698, 0.606, 0.5391], ["O", 0.4422, 0.3233, 0.7419], ["Si", 0.8769, 0.8748, 0.9373], ["O", 0.2801, 0.8456, 0.5542], ["O", 0.3539, 0.8505, 0.879], ["O", 0.2232, 0.7213, 0.7197], ["Si", 0.0409, 0.3924, 0.5452], ["Si", 0.1883, 0.2215, 0.8481], ["Si", 0.3854, 0.8352, 0.8276], ["O", 0.9591, 0.6986, 0.8515], ["Si", 0.7774, 0.2667, 0.5488], ["Si", 0.1678, 0.7775, 0.6736], ["O", 0.8723, 0.3611, 0.4526], ["Si", 0.607, 0.0962, 0.5041], ["O", 0.7338, 0.2012, 0.4969], ["O", 0.9491, 0.0141, 0.8094], ["O", 0.637, 0.9621, 0.799], ["Si", 0.5443, 0.2254, 0.7236], ["O", 0.9005, 0.2606, 0.7671], ["O", 0.621, 0.1358, 0.9831], ["Al", 0.7238, 0.8431, 0.543], ["O", 0.7169, 0.7467, 0.7697], ["O", 0.8788, 0.8765, 0.4455], ["O", 0.4447, 0.2743, 0.965], ["O", 0.0644, 0.7682, 0.5381], ["Al", 0.5069, 0.1871, 0.9239], ["O", 0.6473, 0.9776, 0.5287], ["O", 0.9381, 0.2584, 0.9589], ["O", 0.4705, 0.5867, 0.4846], ["Si", 0.4415, 0.4609, 0.7623], ["O", 0.4828, 0.4256, 0.8123], ["Si", 0.819, 0.437, 0.8485]]}, "structure_after_r2scan": {"lattice_angstrom": [[10.88, 0.0, 0.0], [0.0, 10.88, 0.0], [0.0, 0.0, 30.961]], "sites_fractional": [["Si", 0.9869, 0.979, 0.4382], ["Si", 0.2843, 0.2772, 0.4243], ["Si", 0.9917, 0.4587, 0.4478], ["Si", 0.2831, 0.7922, 0.4339], ["Si", 0.497, 0.9747, 0.4241], ["Si", 0.7707, 0.2624, 0.4412], ["Si", 0.4615, 0.4959, 0.4421], ["Si", 0.7724, 0.7729, 0.445], ["Si", 0.1183, 0.3735, 0.3938], ["Si", 0.3799, 0.1195, 0.3889], ["Si", 0.1283, 0.8809, 0.3929], ["Si", 0.3705, 0.6302, 0.3936], ["Si", 0.6215, 0.382, 0.4037], ["Si", 0.8738, 0.1218, 0.3968], ["Si", 0.6365, 0.8535, 0.3905], ["Si", 0.8832, 0.619, 0.4058], ["Si", 0.9964, 0.2448, 0.3509], ["Si", 0.2461, 0.0016, 0.3482], ["Si", 0.9993, 0.7447, 0.3542], ["Si", 0.2481, 0.5016, 0.3507], ["Si", 0.5077, 0.2601, 0.3522], ["Si", 0.7502, 0.9983, 0.351], ["Si", 0.4994, 0.7436, 0.3488], ["Si", 0.7526, 0.5022, 0.3564], ["Si", 0.125, 0.125, 0.3075], ["Si", 0.375, 0.375, 0.3075], ["Si", 0.125, 0.625, 0.3075], ["Si", 0.375, 0.875, 0.3075], ["Si", 0.625, 0.125, 0.3075], ["Si", 0.875, 0.375, 0.3075], ["Si", 0.625, 0.625, 0.3075], ["Si", 0.875, 0.875, 0.3075], ["Si", 0.0, 0.0, 0.2635], ["Si", 0.25, 0.25, 0.2635], ["Si", 0.0, 0.5, 0.2635], ["Si", 0.25, 0.75, 0.2635], ["Si", 0.5, 0.0, 0.2635], ["Si", 0.75, 0.25, 0.2635], ["Si", 0.5, 0.5, 0.2635], ["Si", 0.75, 0.75, 0.2635], ["Si", 0.125, 0.375, 0.2196], ["Si", 0.375, 0.125, 0.2196], ["Si", 0.125, 0.875, 0.2196], ["Si", 0.375, 0.625, 0.2196], ["Si", 0.625, 0.375, 0.2196], ["Si", 0.875, 0.125, 0.2196], ["Si", 0.625, 0.875, 0.2196], ["Si", 0.875, 0.625, 0.2196], ["Si", 0.0, 0.25, 0.1757], ["Si", 0.25, 0.0, 0.1757], ["Si", 0.0, 0.75, 0.1757], ["Si", 0.25, 0.5, 0.1757], ["Si", 0.5, 0.25, 0.1757], ["Si", 0.75, 0.0, 0.1757], ["Si", 0.5, 0.75, 0.1757], ["Si", 0.75, 0.5, 0.1757], ["Si", 0.125, 0.125, 0.1318], ["Si", 0.375, 0.375, 0.1318], ["Si", 0.125, 0.625, 0.1318], ["Si", 0.375, 0.875, 0.1318], ["Si", 0.625, 0.125, 0.1318], ["Si", 0.875, 0.375, 0.1318], ["Si", 0.625, 0.625, 0.1318], ["Si", 0.875, 0.875, 0.1318], ["Si", 0.9999, 0.9989, 0.0899], ["Si", 0.2492, 0.2531, 0.087], ["Si", 0.9981, 0.4989, 0.0865], ["Si", 0.2591, 0.746, 0.0879], ["Si", 0.4981, 0.9964, 0.0889], ["Si", 0.7524, 0.2529, 0.0883], ["Si", 0.4954, 0.5033, 0.0867], ["Si", 0.7503, 0.7523, 0.0882], ["Si", 0.1248, 0.377, 0.0404], ["Si", 0.3731, 0.1197, 0.0459], ["Si", 0.1354, 0.8799, 0.0497], ["Si", 0.377, 0.6266, 0.0373], ["Si", 0.628, 0.3826, 0.0455], ["Si", 0.877, 0.1224, 0.0459], ["Si", 0.6238, 0.8752, 0.0444], ["Si", 0.8741, 0.6308, 0.0435], ["Si", 0.021, 0.2199, 0.002], ["Si", 0.2285, 0.0167, 0.0007], ["Si", 0.0271, 0.7453, 0.0078], ["Si", 0.2194, 0.5291, 0.9952], ["Si", 0.5228, 0.2287, 0.009], ["Si", 0.7276, 0.024, 0.0038], ["Si", 0.5256, 0.7401, 0.9959], ["Si", 0.7262, 0.5298, 0.0008], ["Al", 0.0117, 0.027, 0.8561], ["O", 0.0379, 0.01, 0.4858], ["Si", 0.8967, 0.3866, 0.9344], ["O", 0.4806, 0.8183, 0.9531], ["Si", 0.6512, 0.8308, 0.8077], ["O", 0.8421, 0.3479, 0.8877], ["O", 0.2858, 0.7738, 0.8018], ["O", 0.3658, 0.3771, 0.4492], ["O", 0.7574, 0.3839, 0.8099], ["O", 0.7969, 0.1581, 0.5744], ["O", 0.1314, 0.2841, 0.5569], ["Si", 0.2343, 0.6781, 0.7651], ["O", 0.4776, 0.6575, 0.5657], ["Si", 0.401, 0.5666, 0.5354], ["O", 0.0147, 0.0862, 0.7324], ["O", 0.1017, 0.173, 0.646], ["O", 0.3146, 0.5525, 0.7624], ["O", 0.1057, 0.6311, 0.7862], ["Si", 0.5337, 0.7508, 0.6016], ["O", 0.1482, 0.1023, 0.8612], ["O", 0.9857, 0.8436, 0.9711], ["Si", 0.8219, 0.8041, 0.7349], ["O", 0.9242, 0.5031, 0.6622], ["O", 0.086, 0.2479, 0.8012], ["Si", 0.1483, 0.466, 0.9053], ["O", 0.8006, 0.5, 0.7367], ["Al", 0.0185, 0.0459, 0.6714], ["O", 0.2447, 0.4806, 0.9453], ["O", 0.7467, 0.8113, 0.8464], ["O", 0.554, 0.2312, 0.6735], ["O", 0.9692, 0.4791, 0.8301], ["O", 0.1622, 0.5723, 0.8687], ["O", 0.6723, 0.777, 0.5873], ["O", 0.7718, 0.5726, 0.8655], ["O", 0.5216, 0.5508, 0.7232], ["O", 0.5055, 0.1012, 0.7425], ["O", 0.0379, 0.508, 0.5773], ["O", 0.6877, 0.5285, 0.663], ["O", 0.9042, 0.3425, 0.5375], ["Al", 0.1529, 0.1529, 0.5879], ["O", 0.0736, 0.9039, 0.6816], ["O", 0.2699, 0.849, 0.6413], ["O", 0.4012, 0.9865, 0.81], ["O", 0.0115, 0.4787, 0.9267], ["Si", 0.882, 0.046, 0.5897], ["O", 0.9544, 0.8273, 0.7615], ["O", 0.2752, 0.0544, 0.5929], ["O", 0.4637, 0.0486, 0.9155], ["O", 0.4655, 0.8842, 0.6004], ["Si", 0.0369, 0.2329, 0.7528], ["O", 0.6667, 0.2894, 0.7424], ["O", 0.0287, 0.0514, 0.5726], ["O", 0.3148, 0.2628, 0.8237], ["Si", 0.3199, 0.9146, 0.5978], ["O", 0.404, 0.4255, 0.5453], ["O", 0.8265, 0.7531, 0.9203], ["O", 0.7233, 0.7626, 0.4936], ["O", 0.8119, 0.9573, 0.7282], ["Si", 0.1791, 0.2909, 0.67], ["O", 0.6601, 0.3536, 0.5522], ["O", 0.3187, 0.2489, 0.6649], ["O", 0.7781, 0.9663, 0.9587], ["O", 0.136, 0.2857, 0.7202], ["Si", 0.5194, 0.0634, 0.7925], ["Si", 0.5434, 0.5526, 0.6704], ["Al", 0.0097, 0.9272, 0.5329], ["Al", 0.056, 0.5333, 0.6324], ["O", 0.5937, 0.0608, 0.4506], ["O", 0.2791, 0.9491, 0.957], ["O", 0.7903, 0.4567, 0.9608], ["Si", 0.0543, 0.6015, 0.8332], ["O", 0.886, 0.0365, 0.6406], ["O", 0.8565, 0.927, 0.5569], ["Si", 0.3972, 0.9185, 0.926], ["O", 0.4794, 0.3188, 0.8822], ["O", 0.0647, 0.4552, 0.4935], ["O", 0.3937, 0.8889, 0.4482], ["O", 0.4625, 0.238, 0.598], ["O", 0.1223, 0.6432, 0.9882], ["O", 0.5138, 0.6849, 0.6488], ["O", 0.9453, 0.9601, 0.8984], ["O", 0.1256, 0.1201, 0.986], ["Si", 0.7808, 0.3681, 0.7585], ["Si", 0.4483, 0.2944, 0.6441], ["O", 0.1048, 0.6778, 0.6471], ["O", 0.5001, 0.1957, 0.5111], ["Si", 0.8277, 0.7096, 0.8705], ["Al", 0.5045, 0.3075, 0.5515], ["Si", 0.9329, 0.9771, 0.7596], ["O", 0.2129, 0.7517, 0.4766], ["O", 0.1572, 0.4182, 0.6485], ["Si", 0.4562, 0.309, 0.8313], ["O", 0.5403, 0.192, 0.8174], ["O", 0.4629, 0.4442, 0.6483], ["Si", 0.1977, 0.743, 0.5288], ["O", 0.5183, 0.7764, 0.821], ["O", 0.1583, 0.3331, 0.8818], ["Si", 0.8141, 0.5594, 0.688], ["O", 0.8284, 0.7091, 0.696], ["O", 0.6262, 0.632, 0.9826], ["O", 0.2579, 0.6104, 0.5383], ["O", 0.4279, 0.3332, 0.7375], ["Si", 0.8833, 0.8831, 0.9364], ["O", 0.2741, 0.8494, 0.553], ["O", 0.3568, 0.855, 0.8804], ["O", 0.2212, 0.7441, 0.7191], ["Si", 0.0431, 0.3991, 0.5438], ["Si", 0.1794, 0.2373, 0.842], ["Si", 0.3882, 0.847, 0.8289], ["O", 0.9676, 0.7113, 0.8518], ["Si", 0.7782, 0.2753, 0.5432], ["Si", 0.1646, 0.7897, 0.6719], ["O", 0.8747, 0.3647, 0.4519], ["Si", 0.6067, 0.1033, 0.5002], ["O", 0.7395, 0.201, 0.4928], ["O", 0.9376, 0.0295, 0.8078], ["O", 0.6384, 0.9775, 0.8005], ["Si", 0.5385, 0.2372, 0.7244], ["O", 0.9019, 0.2861, 0.7499], ["O", 0.6291, 0.1322, 0.9902], ["Al", 0.7133, 0.8527, 0.5409], ["O", 0.7075, 0.7641, 0.7655], ["O", 0.8782, 0.879, 0.4468], ["O", 0.4516, 0.2778, 0.9667], ["O", 0.056, 0.7771, 0.5372], ["Al", 0.4704, 0.2049, 0.919], ["O", 0.6354, 0.9891, 0.5292], ["O", 0.9458, 0.2651, 0.9589], ["O", 0.4636, 0.5769, 0.4859], ["Si", 0.438, 0.4724, 0.7569], ["O", 0.4843, 0.4379, 0.8063], ["Si", 0.8331, 0.4458, 0.848]]}, "definitions": "The barrier for holes is the channel's valence edge less the insulator's, and that for electrons is the insulator's conduction edge less the channel's. By our own rule, the glass's valence edge passes over one filled level for every 20 anions, which in oxides usually puts it 0.2 to 0.7 eV under the highest, and with nitrogen can put it further. Its conduction edge passes over up to as many empty levels that are spread over fewer than ten atoms.", "run_times": ["r²SCAN and HSE06 on the channel's crystal in our DFT code (8 atoms): 26 s on 16 vCPUs (Intel Xeon).", "melt, quench and vibrations of the glass with PET-MAD, 6 runs (116 atoms): 2,184 to 2,346 s each on 4 vCPUs (AMD EPYC).", "r²SCAN relaxation of the glass in our DFT code, 6 runs (116 atoms): 107 to 225 s each on 16 vCPUs (AMD EPYC, Intel Xeon).", "levels of the glass in our DFT code, once with HSE06 and twice with dielectric-dependent PBE0, 6 runs (116 atoms): 189 to 423 s each on 16 vCPUs (AMD EPYC).", "melt and quench of the insulator on the channel with PET-MAD, 10 runs (220 atoms): 942 to 1,181 s each on 16 vCPUs (AMD EPYC).", "r²SCAN relaxation of the stack in our DFT code, 10 runs (220 atoms): 77 to 316 s each on 16 vCPUs (AMD EPYC, Intel Xeon)."]}